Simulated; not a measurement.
{"formula": "Mg6Zn6In", "space_group": "Immm", "property": "orbital make-up of the electronic states", "method": {"name": "r²SCAN, with Löwdin's projections of the states", "program": "our DFT code", "known_error": "In our tests on 61 crystals, our DFT code and VASP agreed within 0.05 eV on a centre and 1 point on a share nine times in ten, but another choice of orbitals often changes a share by 10 to 60% of itself, and typically moves a centre by 0.1 eV, or by 0.3 for an early metal's d and 0.7 for a metal's p."}, "notes": ["Our DFT code projects the states on free atoms' orbitals, made orthogonal by Löwdin's method, and our own script averages over energy, so counts and shares are approximate.", "A shell's centre is the mean energy of the middle 80% of its filled states, over all its element's atoms, and its marks are the means around their 10% and 90% points. Its count includes its share of the bonds, so a formally empty shell has one too.", "In our tests against measurement (in arXiv:1505.05245 and arXiv:2007.11150), r²SCAN put the d states of Zn and Cd 1.6 to 3.2 eV too high.", "Energies are from the Fermi level, and states are counted down to −17 eV. A shell may have gaps between its marks, so its centre is a mean and needn't be a level. Weight in a distant band can pull a mark far out, and the centre too.", "Densities of states are of both spins, and are converged to about 5%, except beside narrow peaks and in dips. Those at the Fermi level are averaged over about 0.1 eV, so beside a steep edge they take in its tail.", "These states are calculated without spin–orbit coupling, which would split In 5p."], "caution": "Some of these results are doubtful; see the notes after them.", "structure": {"cell": {"a": 5.268, "b": 9.194, "c": 9.955}, "sites": [["Mg", "4g", 0, 0.3389, 0], ["Mg", "4h", 0, 0.3267, 0.5], ["Mg", "4i", 0, 0, 0.3488], ["Zn", "4j", 0.5, 0, 0.2467], ["Zn", "8k", 0.25, 0.25, 0.25], ["In", "2a", 0, 0, 0]], "relaxed_in": "r²SCAN", "starting_structure": "a calculated one from the Alexandria database"}, "values": {"filled_shells": {"Zn 3d": {"electrons_per_atom": 10.0, "centre_eV": -7.79, "lower_mark_eV": -8.2, "upper_mark_eV": -7.4}, "In 5s": {"electrons_per_atom": 1.8, "centre_eV": -5.35, "lower_mark_eV": -8.1, "upper_mark_eV": -1.8}, "In 5p": {"electrons_per_atom": 3.2, "centre_eV": -2.88, "lower_mark_eV": -6.5, "upper_mark_eV": -0.9}}, "states_at_the_fermi_level_per_eV_per_atom": 0.38, "mean_states_per_eV_per_atom_in_ranges_from_the_fermi_level": {"−1.5 to 0 eV": 0.31, "−0.3 to 0 eV": 0.34, "0 to 0.3 eV": 0.38, "0 to 1.5 eV": 0.34}, "shares_at_the_fermi_level_percent": {"In 5p": 8, "In 5s": 2, "Zn 3d": 1, "the rest": 89}, "states_at_the_fermi_level_per_eV_per_atom_of_its_element": {"Zn 3d": 0.008, "In 5s": 0.12, "In 5p": 0.4}}, "ground_state": {"method": "r²SCAN", "program": "our DFT code", "energy_above_hull_meV_per_atom": 99, "magnetic_order": "none"}, "notes_on_the_results": {"notes": ["Within 1.5 eV of the Fermi level the density of states, per eV and atom and averaged over about 0.1 eV, is highest (0.39) at +0.05 eV. Within 1.5 eV of the Fermi level it is lowest (0.27) at −0.95 eV.", "The rest of the states lies in shells that aren't named, such as most elements' outer s, or in no orbital, as between the atoms. At the Fermi level it is so large that the named shells are a poor description. Most metals' empty p shells aren't projected on, so their neighbours' counts and shares take in part of that weight."]}, "run_times": {"this_property": ["Our DFT code, r²SCAN single point with density of states (13 atoms, 8×8×8 k-mesh, 14×14×14 k-mesh for the density of states): 34 s on 16 vCPUs (AMD EPYC)."]}}